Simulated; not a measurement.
{"formula": "LaPd5Ag2", "space_group": "I4/mmm", "property": "plasma frequency and Fermi velocity", "method": {"name": "r²SCAN", "program": "The DFT code and BoltzTraP2 26.3.1", "known_error": "In our tests on 28 metals, its plasma frequencies missed the measured ones by 13% in the median and were mostly too high, most of all in the magnets Fe and FeSn, at 1.7 and 2.6 times the measured."}, "notes": ["BoltzTraP2 interpolated the bands from 161 irreducible k-points. The sums over the Fermi surface are at 300 K, without spin–orbit coupling. The plasma frequency is Drude's, unscreened. All electrons are taken to have one mean free path λ, which isn't calculated. Correlations that make electrons heavier are left out."], "values": {"plasma_frequency_eV": 3.79, "rms_fermi_velocity_1e5_m_per_s": 6.36, "resistivity_times_mean_free_path_1e-16_ohm_m2": 23.5, "lowest_plasma_frequency_eV": 3.69, "highest_plasma_frequency_eV": 3.98, "resistivity_times_mean_free_path_along_best_axis_1e-16_ohm_m2": 22.2, "resistivity_times_mean_free_path_along_worst_axis_1e-16_ohm_m2": 24.3}, "structure": {"cell": {"a": 4.218, "c": 15.573}, "sites": [["La", "2a", 0, 0, 0], ["Pd", "2b", 0, 0, 0.5], ["Pd", "8g", 0, 0.5, 0.1308], ["Ag", "4e", 0, 0, 0.2513]], "relaxed_in": "r²SCAN", "starting_structure": "a calculated one from the Alexandria database"}, "ground_state": {"method": "r²SCAN", "program": "dft", "energy_above_hull_meV_per_atom": 19, "magnetic_order": "none"}, "notes_on_the_results": {"notes": ["The plasma frequency is 3.69 eV in the ab plane and 3.98 along c, with a root mean square of 3.79. On their own k-mesh, these sums have 0.24 states per eV and atom at the Fermi level.", "The resistivity times λ is 24.3 × 10⁻¹⁶ Ω m² in the ab plane and 22.2 along c, with a harmonic mean of 23.5."]}, "run_times": {"this_property": ["r²SCAN single point with band energies, 2 runs (8 atoms, 400 k-points): 14 s (bands at 60 k-points) and 20 s (bands at 161 k-points) on 4 vCPUs (AMD EPYC).", "r²SCAN single point with band energies (8 atoms, 400 k-points, bands at 320 k-points): 15 s on 16 vCPUs (AMD EPYC).", "BoltzTraP2, band interpolation and Boltzmann transport, 2 runs (8 atoms): 9 s (3 bands, 60 irreducible k-points) and 10 s (4 bands, 161 irreducible k-points) on 4 vCPUs (AMD EPYC).", "Together these used 7.5 vCPU-minutes."]}}